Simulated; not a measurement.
{"formula": "La2RhCu3As4", "space_group": "P-4m2", "property": "optical response and colour of a metal", "method": {"name": "r²SCAN", "program": "dft", "known_error": "In our tests on 21 metals, its reflectance near 633 nm missed the measured one by 4 percentage points in the median, but by 19 to 28 in copper, TiN and AuAl₂, and in an earlier test by 38 in VN."}, "notes": ["The spectrum is that of independent particles, without local fields or spin–orbit coupling. The free electrons' damping isn't calculated, but taken as 0.1 eV. The transitions between bands are smeared by 0.1 eV, and their lifetimes, which would smooth peaks and dips, are left out.", "A reflectance is a flat surface's at normal incidence, and the colour is that of its mirror reflection in daylight. They and ε are means over polarisations. The film is free-standing and has that mean ε, and the sunlight is AM1.5G. The sphere is far smaller than the wavelength, and a value for a range is a mean over photon energy.", "r²SCAN puts the filled d bands of Cu too high, so any transitions from them begin too low, in a true metal by some tenths of an eV. r²SCAN misplaces the f levels of La, so the transitions from or to them are unreliable.", "The lowest plasmon is taken as the first energy at which ε₁ rises through zero with an ε₂ under 2, or under 5 if that zero is sharp. The strongest peak of energy loss can lie far higher. Over 8 eV ε₁ often grazes zero, so the plasmon can be many eV wide, and another zero could have counted. Its energy hasn't been tested against measurement."], "structure": {"cell": {"a": 4.367, "c": 9.673}, "sites": [["La", "2g", 0, 0.5, 0.2474], ["Rh", "1a", 0, 0, 0], ["Cu", "1b", 0.5, 0.5, 0], ["Cu", "2g", 0, 0.5, 0.6206], ["As", "1c", 0.5, 0.5, 0.5], ["As", "1d", 0, 0, 0.5], ["As", "2g", 0, 0.5, 0.8705]], "relaxed_in": "r²SCAN", "starting_structure": "a calculated one from the Alexandria database"}, "values": {"unscreened_plasma_energy_of_free_electrons_eV": 3.99, "least_unscreened_plasma_energy_over_polarisations_eV": 2.95, "polarisation_of_plasmon_and_onset": "across c", "lowest_plasmon_eV": 15.31, "interband_onset_eV": null, "reflectance_percent": {"450 nm": 47, "550 nm": 50, "633 nm": 50, "650 nm": 50}, "permittivity_at_633_nm": {"ε1": 2.8, "ε2": 17}, "interband_ε2": {"0.5 eV": 60, "0.75 eV": 37, "1 eV": 20, "1.25 eV": 18, "1.5 eV": 16, "2 eV": 17, "3 eV": 12, "5 eV": 8.3}, "colour_CIELAB": {"L*": 76, "a*": -1, "b*": 4, "C*": 4}, "sunlight_absorbed_by_an_opaque_piece_percent": 45, "daylight_through_a_10_nm_film_percent": 27, "width_of_hyperbolic_range_eV": 0.0, "absorption_of_a_small_sphere_in_water_um2_per_um3": {"400 to 700 nm": 17, "700 to 1350 nm": 6.8}, "mean_interband_ε2_from_800_to_2500_nm": 27}, "ground_state": {"method": "r²SCAN", "program": "dft", "energy_above_hull_meV_per_atom": 120, "magnetic_order": "none"}, "notes_on_the_results": {"notes": ["The free electrons' plasma energy is 3.99 eV (4.4 across c and 2.9 along c). The plasmon is given for light polarised across c, where the crystal conducts best. That polarisation's ε₁ first rises through zero at 3.35 eV, but with an ε₂ of 10 that is too damped to count as a plasmon. The lowest zero that is sharp, or has little loss, is the plasmon at 15.31 eV.", "Up to 8 eV, the mean ε₂ of the transitions between bands has a local peak of 9.0 at 6.1 eV. For light polarised across c, the ε₂ of the transitions between bands is already over 1 at 0.3 eV, the lowest energy that is looked at, so no onset is given. A clear window, in which it stays under 1 just above the plasmon, is looked for only where the plasmon lies under 5 eV.", "At 633 nm, by axis, ε is −0.55 + 17i across c and 9.4 + 17i along c. Depending on the polarisation, it reflects 52% across c and 46% along c, a contrast of 6 points.", "The absorption of a small sphere of it in water has no strong, clear peak between 0.5 and 5 eV, but rises to 57 μm² per μm³ by 5 eV. The sphere's plasmon needs ε₁ near −3.5 and a small ε₂.", "From 1.11 eV to 3.35 eV, ε₁ is negative for one polarisation and positive for another, and that is the widest of several such stretches. But to count as hyperbolic it has to be larger in size than ε₂ in both, and no such range is 0.05 eV wide. Within that stretch it comes nearest at 1.26 eV, where ε is −11 + 22i across c and 5.3 + 11i along c."]}, "run_times": {"this_property": ["r²SCAN single point with independent-particle optics (10 atoms, 294 k-points, 147-point k-mesh for the optics, 164 bands, k·p interpolation between the k-points): 2.0 min on 4 vCPUs (Intel Xeon)."]}}